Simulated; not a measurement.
{"formula": "CaCu3Ge", "space_group": "Cmcm", "property": "Bader charges", "method": {"name": "r²SCAN, with Bader's analysis of the density", "program": "our DFT code", "known_error": "In our tests on over 100 crystals, our DFT code's and VASP's mean charges of an element differed by 0.01 e in the median, and by about 0.3 e at most, in perchlorates, where our DFT code's match a calculation with all the electrons."}, "notes": ["Sites are numbered by element in the order of the structure's list, and are given only where an element's atoms differ by 0.05 e or more.", "A Bader charge is not an oxidation state: in a salt it's usually smaller, and in an alloy it also counts how the atoms share the space.", "Our own script averages the atoms' charges, and gives any maximum of the density on a bond between two like atoms of a non-metal or metalloid to those atoms.", "Electrons between the atoms, as in an electride, count as an atom's unless the density has a maximum there."], "values": {"mean_charges_e": {"Ca": 1.42, "Cu": -0.27, "Ge": -0.62}, "charges_of_unlike_sites_e": {"Cu1": -0.34, "Cu2": -0.23}, "mean_basin_volumes_Å3": {"Ca": 13.5, "Cu": 16.2, "Ge": 21.6}}, "structure": {"cell": {"a": 5.995, "b": 9.744, "c": 5.727}, "sites": [["Ca", "4c", 0, 0.2341, 0.25], ["Cu", "4c", 0, 0.8957, 0.25], ["Cu", "8e", 0.2839, 0, 0], ["Ge", "4c", 0, 0.6508, 0.25]], "relaxed_in": "r²SCAN", "starting_structure": "a calculated one from the Alexandria database"}, "ground_state": {"method": "r²SCAN", "program": "our DFT code", "energy_above_hull_meV_per_atom": 105, "magnetic_order": "none"}, "run_times": {"this_property": ["Our DFT code, r²SCAN single point with Bader charges (10 atoms, 576 k-points): 70 s on 4 vCPUs (Intel Xeon)."]}}